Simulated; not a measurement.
{"formula": "Na2Tl3GaBr6", "space_group": "C2/m", "property": "orbital make-up of the electronic states", "method": {"name": "r²SCAN+rVV10, with Löwdin's projections of the states", "program": "our DFT code", "known_error": "In our tests on 61 crystals, our DFT code and VASP agreed within 0.05 eV on a centre and 1 point on a share nine times in ten, but another choice of orbitals often changes a share by 10 to 60% of itself, and typically moves a centre by 0.1 eV, or by 0.3 for an early metal's d and 0.7 for a metal's p."}, "notes": ["Our DFT code projects the states on free atoms' orbitals, made orthogonal by Löwdin's method, and our own script averages over energy, so counts and shares are approximate.", "A shell's centre is the mean energy of the middle 80% of its filled states, over all its element's atoms, and its marks are the means around their 10% and 90% points. Its count includes its share of the bonds, so a formally empty shell has one too.", "Energies are from the valence-band top, and states are counted down to −17 eV. A shell may have gaps between its marks, so its centre is a mean and needn't be a level. Weight in a distant band can pull a mark far out, and the centre too.", "The shares of the highest filled and the lowest empty state are means over any states that are degenerate with them. Those within 0.3 eV can differ, since a flatter band nearby can outweigh that state.", "The rest of the states lies in shells that aren't named, such as most elements' outer s, or in no orbital, as between the atoms. Most metals' empty p shells aren't projected on, so their neighbours' counts and shares take in part of that weight.", "These states are calculated without spin–orbit coupling, which would split Br 4p and Tl 6p.", "The remaining notes are on the crystal's structure and ground state.", "Without spin–orbit coupling, the gap in r²SCAN+rVV10 of a halide of Tl or Pb is typically about 10% too narrow.", "With spin–orbit coupling a gap in r²SCAN+rVV10 is usually too narrow, so it needn't be nearer the real one than the gap without."], "structure": {"cell": {"a": 19.602, "b": 4.376, "c": 9.07, "beta": 105.43}, "sites": [["Na", "4i", 0.3302, 0, 0.1645], ["Tl", "2a", 0, 0, 0], ["Tl", "4i", 0.3363, 0, 0.6707], ["Ga", "2c", 0, 0, 0.5], ["Br", "4i", 0.1664, 0, 0.6061], ["Br", "4i", 0.174, 0, 0.064], ["Br", "4i", 0.4867, 0, 0.2563]], "relaxed_in": "r²SCAN+rVV10", "starting_structure": "a calculated one from the Alexandria database"}, "values": {"filled_shells": {"Tl 6s": {"electrons_per_atom": 1.9, "centre_eV": -4.29, "lower_mark_eV": -5.5, "upper_mark_eV": -1.2}, "Tl 6p": {"electrons_per_atom": 0.8, "centre_eV": null, "lower_mark_eV": null, "upper_mark_eV": -2.0}, "Ga 4s": {"electrons_per_atom": 1.9, "centre_eV": -3.18, "lower_mark_eV": -5.3, "upper_mark_eV": -0.4}, "Ga 4p": {"electrons_per_atom": 0.9, "centre_eV": null, "lower_mark_eV": null, "upper_mark_eV": -1.8}, "Br 4p": {"electrons_per_atom": 5.5, "centre_eV": -2.44, "lower_mark_eV": -4.0, "upper_mark_eV": -1.3}}, "shares_within_0.3_eV_of_the_valence_band_top_percent": {"Br 4p": 54, "Ga 4s": 31, "Tl 6s": 11, "Tl 6p": 3, "Ga 4p": 1, "the rest": 2}, "shares_within_0.3_eV_of_the_conduction_band_bottom_percent": {"Tl 6p": 59, "Ga 4p": 20, "Br 4p": 7, "Tl 6s": 1, "the rest": 13}, "shares_of_the_highest_filled_state_percent": {"Br 4p": 56, "Ga 4s": 29, "Tl 6s": 13, "Tl 6p": 1, "the rest": 2}, "shares_of_the_lowest_empty_state_percent": {"Tl 6p": 59, "Ga 4p": 22, "Br 4p": 5, "the rest": 13}}, "ground_state": {"method": "r²SCAN+rVV10", "program": "our DFT code", "energy_above_hull_meV_per_atom": 65, "magnetic_order": "none"}, "notes_on_the_results": {"notes": ["Part of Tl 6p lies far down, among the s bands, which pull its lower mark down to −14.7 eV, and can pull its centre too, which comes out at −4.69 eV, so neither is given as a value.", "Part of Ga 4p lies far down, among the s bands, which pull its lower mark down to −14.7 eV, and can pull its centre too, which comes out at −4.48 eV, so neither is given as a value."]}, "run_times": {"this_property": ["Our DFT code, r²SCAN+rVV10 single point with density of states (12 atoms, 108 k-points, 1,183-point k-mesh for the density of states): 71 s on 16 vCPUs (Intel Xeon)."]}}